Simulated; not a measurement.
{"formula": "Ni5GeB", "space_group": "P4/mmm", "property": "relaxed structure and formation energy", "method": {"name": "r²SCAN", "program": "dft", "known_error": "On magnetic metals in our tests, it missed measured formation enthalpies by 0.08 eV per atom and volumes by 2% on average. Its competing phases and elements may have used any of our builds. Put on one zero, their energies agreed within 0.13 meV per atom in nine of ten, but about one magnetic run in fifty ended in another state."}, "notes": ["A learned potential took the relaxation's first steps, and DFT finished it. No distortion of lower symmetry was looked for, except any that an order of spins or orbitals brings, so the crystal may be unstable against one.", "The hull is built from a list of measured and predicted phases of these elements, in the same method. Most of those were relaxed by a learned potential and then loosely by DFT, which in a few left the potential's cell as it was.", "In our tests the cohesive energies of 22 transition metals missed by 0.4 eV per atom on average, and a compound carries its elements' errors in proportion.", "The states at the Fermi level are averaged over about 0.1 eV.", "A label such as Ni1 counts that element's sites, in the structure's order.", "The formation energy is relative to ferromagnetic fcc Ni, diamond Ge and α-rhombohedral B.", "Our list of phases has no other structure of this formula, so none was compared."], "caution": "Some of these results are doubtful; see the notes after them.", "values": {"formation_energy_eV_per_atom": -0.222, "energy_above_hull_meV_per_atom": 41, "cohesive_energy_eV_per_atom": 4.98, "band_gap_eV": 0.0, "states_at_fermi_level_per_eV_per_atom": 0.72, "unenhanced_sommerfeld_coefficient_mJ_per_K2_per_mol_of_atoms": 1.71, "density_g_per_cm3": 8.69, "volume_Å3_per_atom": 10.28, "magnetic_order": "ferromagnetic", "kind_of_order_is_decided_in_this_method": false, "net_moment_μB_per_formula_unit": 0.51, "dimensions_of_bonding": 3, "is_polar": false, "nearest_neighbours_Å": {"Ni–B": 2.1, "Ni–Ge": 2.45}, "neighbours": {"Ni1": "4 Ge at 2.45 Å and 8 Ni at 2.51 Å [cuboctahedron]", "Ni2": "2 B at 2.10 Å (111° apart), 7 Ni (1 at 2.38, 4 at 2.45 and 2 at 2.51 Å) and 2 Ge at 2.51 Å", "Ge": "12 Ni (4 at 2.45 and 8 at 2.51 Å) [cuboctahedron]", "B": "8 Ni at 2.10 Å [BNi₈ cube]"}, "shortest_distances_of_other_pairs_Å": {"Ge–Ge": 3.46}, "lowest_mixture_of_other_formulas": [{"formula": "Ni21Ge2B6", "space_group": "Fm-3m", "share_of_atoms": 0.552, "formation_energy_eV_per_atom": -0.261, "structure_is_from": "the Materials Project"}, {"formula": "Ni6Ge2B", "space_group": "P-62m", "share_of_atoms": 0.257, "formation_energy_eV_per_atom": -0.281, "structure_is_from": "the Materials Project"}, {"formula": "Ni3Ge", "space_group": "Pm-3m", "share_of_atoms": 0.191, "formation_energy_eV_per_atom": -0.244, "structure_is_from": "the Materials Project"}], "energy_above_that_mixture_meV_per_atom": 41}, "structure": {"cell": {"a": 3.461, "c": 6.01}, "sites": [["Ni", "1a", 0, 0, 0], ["Ni", "4i", 0, 0.5, 0.3023], ["Ge", "1c", 0.5, 0.5, 0], ["B", "1b", 0, 0, 0.5]], "relaxed_in": "r²SCAN", "before_relaxation": {"source": "a calculated one from the Alexandria database", "space_group": "P4/mmm", "cell": {"a": 3.499, "c": 6.073}, "sites": [["Ni", "1a", 0, 0, 0], ["Ni", "4i", 0, 0.5, 0.3034], ["Ge", "1c", 0.5, 0.5, 0], ["B", "1b", 0, 0, 0.5]]}}, "notes_on_the_results": {"notes": ["The magnetic order is undecided, since the lowest states are too close to rank with confidence. DFT often gives a metal weak moments that the real one lacks, so this one's may not be real."]}, "run_times": {"relaxation_and_ground_state": ["The learned potential PET-OMat, first guess at the structure, which DFT may not use (7 atoms): 9 s on 4 vCPUs (AMD EPYC).", "r²SCAN single point, 11 runs: from 7 s (7 atoms, 392 k-points, spin-polarised, light settings) to 27 s (7 atoms, 1,210 k-points, spin-polarised) on 4 vCPUs (AMD EPYC), summing to 2.3 min.", "r²SCAN relaxation (7 atoms, 486 k-points, spin-polarised, 5 steps): 8 s on 16 vCPUs (AMD EPYC).", "r²SCAN single point with band energies (7 atoms, 1,210 k-points, bands at 269 k-points, spin-polarised): 12 s on 16 vCPUs (AMD EPYC).", "Together these used 15 vCPU-minutes."]}}